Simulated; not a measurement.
{"material": "amorphous SiO₂/largely crystalline HfO₂ with an oxide layer of 50% Nb and 50% Zr, at 10.9×10¹⁴ cations/cm²", "family": "thinner and thicker dipole layers between amorphous silica and largely crystalline hafnia", "design": {"dopant": "Zr", "codopant": "Nb", "share": 50, "cations": 12}, "added_cations_1e14_per_cm2": {"Nb": 5.44, "Zr": 5.44}, "method": "Learned potentials made this structure. NEP89 quenched the two films, and PET-MAD relaxed them, and then, with every mass set to 25 u, melted the middle of the stack at 5000 K, held it at 3200 K for 4.5 ps, cooled it to 1400 K in 9 ps and then to 100 K, and relaxed it. r²SCAN at 500 eV (PAW, Γ point, dipole correction) then relaxed it for up to 12 steps, towards 0.12 eV/Å. Atoms tagged 0 stayed where the potentials put them, and those tagged 2 moved as one body. The undoped stacks' and crystalline oxides' values were calculated beforehand in the DFT code, with the same PAW files. A threshold shift is the vacuum step of a blank, which is the same stack with a layer of HfO₂, less this stack's. The blank's layer has as many cations as this one. What HSE06 adds to the blank is taken from a blank with eight. No cell was tested for whether bonds still join the silica to the hafnia.", "check_against_measurements": "At this dose the method failed its check. With La, Al and Y, mean shifts from the blank were 0.37 V off, where predicting no shift gives 0.29, though the three came out in the measured order. From the stack with no layer, which wasn't the check's zero, they were 0.20 V off. The measured values were interpolated or scaled from other doses, and the other elements and quantities are unchecked at this one. No measured shift was compared for Nb. No measured shift was compared for Zr.", "limits": "There is no silicon channel, gate metal or fixed charge, and the layer was put at the interface by hand. The potentials have no explicit long-range electrostatics. PET-MAD's energies favour large dipoles more than r²SCAN's do, so it probably exaggerates differences between layers. The slab's free faces can set its gap. The melt's height is fixed by an assumed volume for each oxide, which the added thickness mostly repeats.", "note": "This is one small glass. Its step scatters from glass to glass by 0.6 to 1.2 V, depending on the layer, so only the mean of many is a prediction. A state's shares are as the DFT code divides it among the atoms, and another division would give other shares.", "zero_of_the_shifts": "The blank only adds HfO₂ to HfO₂, which should shift nothing, yet its vacuum step lies 0.41 ± 0.05 V from that of the stack with no layer, for an unknown cause. So the zero of these shifts is unsure by about that much, and those from the blank were mostly more negative than the measured ones. This layer's mean shift is negative from the blank and positive from the stack with no layer, so the calculation doesn't show which way it moves a threshold.", "threshold_shift_of_all_cells_V": {"mean": -0.252, "standard_error": 0.07, "cells": 127, "mean_from_the_stack_with_no_layer": 0.148}, "r2SCAN": {"vacuum_step_hafnia_less_silica_eV": -1.804, "slab_gap_eV": 3.697, "highest_filled_state_shares": {"O": 0.95, "Si": 0.01, "Hf": 0.0, "Nb": 0.01, "Zr": 0.03}, "lowest_empty_state_shares": {"O": 0.33, "Si": 0.0, "Hf": 0.03, "Nb": 0.58, "Zr": 0.06}, "threshold_shift_V": 0.735, "largest_force_left_eV_per_angstrom": 0.068, "dopants": {"Nb": {"effective_coordination_number": 4.53, "oxygen_bond_angstrom": 1.913, "share_of_its_oxygens_on_Si": 0.17, "share_of_its_oxygens_on_Hf": 0.21}, "Zr": {"effective_coordination_number": 5.22, "oxygen_bond_angstrom": 2.088, "share_of_its_oxygens_on_Si": 0.31, "share_of_its_oxygens_on_Hf": 0.47}}, "Si_O_Si_bridges": 41, "oxygens_on_one_Si": 14, "O_O_bonds": 0}, "HSE06_on_that_structure": {"vacuum_step_hafnia_less_silica_eV": -1.912, "slab_gap_eV": 4.763}, "structure_from_the_learned_potentials": {"cell_angstrom": [10.5, 10.5, 31.0], "elements": "O O Si O Si O Si O O O O Si O Si O O Si O O O O O O Si O O O O Si O O O Si Si Si O O Si O O Si O Si O O Si Si O O Si O Si Si O Si Si O O O O O O O O O O O Si O O Si Si O O Hf Hf O O O Hf Hf O O O O Hf Hf O Hf O Hf Hf O O O O O O O Hf Hf O O O O O O O O O Hf Hf O O O Hf Hf O O Hf O Hf O O O O Hf O Hf Hf O Hf Hf O O O O O Hf O Hf O O O Nb O O O O O O O O O O Nb O Nb O O O O O Nb O Zr O O O Nb Nb Zr Zr Zr O Zr O O O O Zr O O", "tags": "000011001110110101010000001100001000010110110011101011110100011001001010111221221112122122212111212211112111122112121222212221112221122212121221111111111111111111111111111111111111111", "positions_angstrom": [[2.664, 7.051, 7.477], [5.564, 3.476, 7.949], [6.219, 0.589, 6.979], [2.446, 10.055, 8.889], [4.307, 4.245, 11.693], [5.549, 0.923, 10.331], [6.163, 3.412, 6.448], [1.375, 8.033, 5.444], [2.698, 3.579, 14.42], [6.634, 6.754, 10.093], [0.138, 6.861, 12.243], [8.824, 4.387, 7.266], [4.947, 5.719, 11.891], [5.969, 1.922, 11.637], [7.292, 1.156, 8.091], [0.871, 5.442, 10.312], [5.41, 6.345, 5.955], [4.04, 7.088, 9.833], [6.736, 7.254, 5.645], [0.115, 10.478, 9.87], [0.376, 8.959, 7.696], [8.032, 5.595, 7.946], [9.531, 3.603, 8.506], [0.558, 3.048, 8.528], [3.46, 4.846, 8.527], [6.916, 9.828, 6.244], [5.155, 3.094, 12.521], [7.295, 2.413, 10.755], [0.179, 8.973, 6.097], [4.008, 6.889, 5.261], [3.392, 2.081, 8.549], [5.607, 4.732, 5.631], [1.186, 4.115, 11.192], [7.649, 8.38, 6.436], [3.836, 6.4, 8.404], [9.908, 4.815, 6.126], [5.872, 1.86, 5.982], [9.562, 0.077, 11.079], [5.21, 6.528, 7.553], [1.094, 8.052, 10.042], [7.108, 1.484, 17.733], [7.77, 8.082, 8.046], [5.253, 7.05, 10.935], [9.204, 6.916, 9.956], [9.162, 8.438, 5.798], [3.307, 0.58, 7.926], [7.87, 6.81, 9.037], [10.044, 9.496, 12.19], [0.113, 3.903, 12.415], [0.934, 4.253, 6.02], [2.699, 4.228, 11.773], [4.21, 3.451, 8.812], [7.116, 1.085, 9.738], [4.19, 1.129, 14.543], [1.006, 9.381, 9.117], [3.76, 2.604, 15.087], [0.987, 2.714, 5.398], [4.739, 3.585, 10.292], [1.383, 4.032, 7.549], [1.86, 5.415, 5.387], [4.829, 0.07, 7.675], [1.103, 2.952, 10.049], [8.105, 10.437, 10.34], [2.594, 0.757, 6.471], [7.766, 3.491, 6.467], [5.327, 3.233, 15.282], [0.278, 0.039, 5.591], [2.464, 6.873, 5.857], [5.215, 8.405, 11.789], [0.528, 1.597, 7.78], [0.174, 6.864, 10.612], [1.073, 1.298, 6.25], [2.423, 2.086, 19.788], [9.939, 4.922, 20.067], [8.726, 5.228, 21.609], [2.47, 8.692, 25.319], [1.0, 8.695, 23.925], [4.48, 3.683, 18.507], [8.97, 8.704, 23.718], [2.472, 1.69, 25.318], [8.878, 8.579, 21.625], [10.145, 10.468, 22.112], [2.358, 7.094, 21.565], [1.324, 10.444, 25.739], [10.167, 3.402, 22.066], [2.471, 5.188, 25.316], [10.388, 3.442, 24.203], [0.115, 0.824, 14.117], [7.725, 5.194, 25.303], [3.769, 6.941, 25.689], [5.134, 6.943, 24.213], [3.58, 1.755, 21.583], [3.768, 10.442, 25.694], [4.837, 5.263, 20.388], [7.52, 0.284, 18.768], [0.292, 9.594, 17.851], [8.971, 1.693, 23.721], [0.571, 5.758, 15.126], [1.003, 5.191, 23.92], [5.132, 10.443, 24.215], [3.284, 5.358, 21.68], [10.29, 1.72, 20.011], [4.873, 7.012, 22.107], [2.562, 10.488, 18.412], [3.716, 8.697, 23.733], [9.991, 6.916, 22.097], [7.519, 6.891, 21.779], [4.916, 3.252, 21.97], [7.632, 0.038, 21.614], [6.246, 8.694, 23.919], [5.135, 3.442, 24.212], [0.95, 3.546, 20.273], [7.346, 2.867, 18.583], [6.248, 1.691, 23.926], [2.329, 5.033, 19.769], [10.39, 6.943, 24.201], [3.488, 8.689, 21.682], [9.021, 6.946, 25.671], [6.578, 10.441, 25.737], [7.723, 8.694, 25.304], [8.974, 5.195, 23.718], [3.776, 1.754, 18.212], [1.324, 3.443, 25.739], [9.02, 10.446, 25.681], [3.72, 1.69, 23.732], [4.832, 0.006, 22.075], [0.878, 0.018, 19.763], [2.92, 2.389, 16.533], [7.726, 1.692, 25.309], [10.386, 10.446, 24.206], [3.768, 3.438, 25.688], [6.196, 10.256, 20.312], [8.987, 1.65, 21.652], [6.248, 5.194, 23.918], [6.579, 3.446, 25.734], [1.327, 6.94, 25.734], [3.01, 5.178, 16.722], [9.019, 3.444, 25.674], [8.984, 4.896, 18.206], [3.72, 5.189, 23.732], [6.054, 6.95, 20.321], [1.002, 1.694, 23.924], [6.58, 6.945, 25.732], [7.468, 8.492, 19.875], [2.174, 8.926, 17.233], [4.876, 8.713, 20.168], [8.236, 5.733, 13.869], [7.196, 8.615, 16.956], [7.963, 4.58, 16.526], [2.414, 9.797, 12.955], [5.12, 6.669, 18.334], [10.37, 3.131, 15.063], [2.33, 10.3, 21.186], [5.078, 1.509, 19.98], [9.209, 6.835, 17.982], [5.585, 8.263, 15.988], [5.935, 6.424, 15.561], [9.664, 2.535, 13.471], [9.862, 8.275, 14.5], [6.098, 9.792, 14.836], [2.298, 3.512, 21.85], [7.802, 1.376, 16.286], [7.651, 3.255, 21.424], [3.638, 5.545, 18.367], [5.52, 1.236, 17.302], [4.52, 9.609, 13.267], [9.989, 9.037, 20.032], [6.174, 0.805, 12.813], [7.832, 2.781, 13.921], [9.902, 6.543, 13.947], [0.742, 9.662, 13.752], [6.355, 1.336, 14.848], [8.821, 8.727, 18.19], [6.067, 3.586, 20.106], [4.144, 8.96, 16.962], [1.374, 4.09, 15.988], [0.304, 4.002, 17.818], [1.638, 9.05, 15.449], [7.367, 5.287, 19.76], [4.308, 8.153, 14.438], [6.836, 4.776, 15.041], [9.59, 1.489, 11.853], [2.31, 7.342, 18.094]]}, "structure_after_r2SCAN": {"cell_angstrom": [10.5, 10.5, 31.0], "elements": "O O Si O Si O Si O O O O Si O Si O O Si O O O O O O Si O O O O Si O O O Si Si Si O O Si O O Si O Si O O Si Si O O Si O Si Si O Si Si O O O O O O O O O O O Si O O Si Si O O Hf Hf O O O Hf Hf O O O O Hf Hf O Hf O Hf Hf O O O O O O O Hf Hf O O O O O O O O O Hf Hf O O O Hf Hf O O Hf O Hf O O O O Hf O Hf Hf O Hf Hf O O O O O Hf O Hf O O O Nb O O O O O O O O O O Nb O Nb O O O O O Nb O Zr O O O Nb Nb Zr Zr Zr O Zr O O O O Zr O O", "tags": "000011001110110101010000001100001000010110110011101011110100011001001010111221221112122122212111212211112111122112121222212221112221122212121221111111111111111111111111111111111111111", "positions_angstrom": [[2.664, 7.051, 7.477], [5.564, 3.476, 7.949], [6.219, 0.589, 6.979], [2.446, 10.055, 8.889], [4.346, 4.185, 11.696], [5.598, 0.865, 10.362], [6.163, 3.412, 6.448], [1.375, 8.033, 5.444], [2.894, 3.388, 14.37], [6.672, 6.713, 10.092], [0.251, 6.849, 12.207], [8.824, 4.387, 7.266], [5.007, 5.65, 11.886], [6.035, 1.856, 11.66], [7.292, 1.156, 8.091], [0.894, 5.407, 10.276], [5.41, 6.345, 5.955], [4.067, 7.056, 9.849], [6.736, 7.254, 5.645], [0.144, 10.446, 9.899], [0.376, 8.959, 7.696], [8.032, 5.595, 7.946], [9.531, 3.603, 8.506], [0.558, 3.048, 8.528], [3.46, 4.846, 8.527], [6.916, 9.828, 6.244], [5.176, 3.009, 12.509], [7.33, 2.383, 10.757], [0.179, 8.973, 6.097], [4.008, 6.889, 5.261], [3.392, 2.081, 8.549], [5.607, 4.732, 5.631], [1.232, 4.096, 11.17], [7.649, 8.38, 6.436], [3.836, 6.4, 8.404], [9.908, 4.815, 6.126], [5.872, 1.86, 5.982], [9.598, 0.045, 11.108], [5.21, 6.528, 7.553], [1.146, 8.021, 10.004], [7.348, 1.331, 17.702], [7.77, 8.082, 8.046], [5.293, 6.984, 10.934], [9.242, 6.919, 9.944], [9.162, 8.438, 5.798], [3.307, 0.58, 7.926], [7.898, 6.807, 9.033], [10.084, 9.472, 12.228], [0.189, 3.901, 12.421], [0.934, 4.253, 6.02], [2.736, 4.209, 11.767], [4.21, 3.451, 8.812], [7.149, 1.056, 9.741], [4.363, 0.942, 14.579], [1.02, 9.366, 9.11], [3.958, 2.439, 15.074], [0.987, 2.714, 5.398], [4.753, 3.552, 10.285], [1.383, 4.032, 7.549], [1.86, 5.415, 5.387], [4.829, 0.07, 7.675], [1.117, 2.925, 10.044], [8.148, 10.417, 10.353], [2.594, 0.757, 6.471], [7.766, 3.491, 6.467], [5.517, 3.06, 15.257], [0.278, 0.039, 5.591], [2.464, 6.873, 5.857], [5.28, 8.321, 11.814], [0.528, 1.597, 7.78], [0.222, 6.84, 10.571], [1.073, 1.298, 6.25], [2.664, 1.944, 19.783], [10.178, 4.754, 20.03], [8.971, 5.073, 21.573], [2.729, 8.562, 25.285], [1.259, 8.565, 23.892], [4.701, 3.536, 18.504], [9.23, 8.573, 23.685], [2.731, 1.56, 25.285], [9.139, 8.427, 21.593], [10.42, 10.353, 22.072], [2.639, 6.946, 21.548], [1.584, 10.313, 25.706], [10.418, 3.272, 22.044], [2.73, 5.058, 25.283], [10.647, 3.311, 24.17], [0.247, 0.791, 14.104], [7.984, 5.064, 25.269], [4.028, 6.811, 25.655], [5.393, 6.812, 24.18], [3.836, 1.616, 21.551], [4.027, 10.311, 25.66], [5.073, 5.178, 20.297], [7.767, 0.135, 18.737], [0.536, 9.474, 17.853], [9.23, 1.562, 23.687], [0.896, 5.694, 15.047], [1.262, 5.061, 23.886], [5.391, 10.312, 24.182], [3.566, 5.204, 21.642], [10.533, 1.597, 19.982], [5.151, 6.874, 22.073], [2.789, 10.369, 18.392], [3.976, 8.566, 23.699], [10.25, 6.778, 22.056], [7.775, 6.741, 21.736], [5.148, 3.164, 21.909], [7.891, -0.086, 21.588], [6.506, 8.564, 23.886], [5.394, 3.311, 24.179], [1.212, 3.408, 20.283], [7.556, 2.707, 18.554], [6.508, 1.56, 23.893], [2.574, 4.888, 19.758], [10.649, 6.813, 24.168], [3.758, 8.543, 21.652], [9.281, 6.816, 25.638], [6.838, 10.31, 25.704], [7.983, 8.564, 25.271], [9.234, 5.064, 23.684], [4.021, 1.639, 18.187], [1.583, 3.312, 25.706], [9.279, 10.315, 25.648], [3.98, 1.559, 23.699], [5.103, -0.132, 22.048], [1.128, -0.103, 19.756], [3.129, 2.255, 16.525], [7.985, 1.561, 25.275], [10.645, 10.315, 24.172], [4.028, 3.308, 25.655], [6.451, 10.124, 20.298], [9.233, 1.519, 21.62], [6.508, 5.064, 23.885], [6.838, 3.316, 25.7], [1.586, 6.81, 25.701], [3.304, 5.018, 16.679], [9.278, 3.314, 25.64], [9.251, 4.813, 18.166], [3.98, 5.058, 23.699], [6.322, 6.826, 20.272], [1.262, 1.564, 23.89], [6.84, 6.814, 25.699], [7.726, 8.37, 19.862], [2.419, 8.819, 17.205], [5.138, 8.576, 20.134], [8.508, 5.562, 13.915], [7.418, 8.472, 16.944], [8.13, 4.462, 16.556], [2.495, 9.685, 12.969], [5.369, 6.558, 18.236], [10.538, 3.095, 15.058], [2.608, 10.158, 21.163], [5.323, 1.364, 19.959], [9.463, 6.745, 17.962], [5.797, 8.108, 16.003], [6.158, 6.304, 15.473], [9.798, 2.497, 13.482], [10.052, 8.157, 14.527], [6.299, 9.624, 14.824], [2.548, 3.37, 21.855], [8.049, 1.206, 16.259], [7.899, 3.121, 21.373], [3.84, 5.491, 18.322], [5.76, 1.094, 17.263], [4.613, 9.484, 13.326], [10.235, 8.915, 20.011], [6.307, 0.752, 12.83], [7.971, 2.702, 13.958], [10.135, 6.432, 13.926], [0.83, 9.602, 13.759], [6.548, 1.159, 14.866], [9.068, 8.64, 18.16], [6.296, 3.473, 20.032], [4.368, 8.88, 16.972], [1.609, 4.002, 15.918], [0.543, 3.948, 17.719], [1.819, 9.019, 15.466], [7.61, 5.157, 19.711], [4.431, 8.035, 14.501], [7.051, 4.616, 15.031], [9.646, 1.467, 11.869], [2.588, 7.192, 18.069]]}, "run_times": ["melt and quench of 2 cells with the learned potential PET-MAD, 64 runs (183 atoms): 2,606 to 5,944 s each on 4 vCPUs (AMD EPYC, Intel Xeon).", "r²SCAN relaxation, 127 runs (183 atoms): 111 to 763 s each on 16 vCPUs (AMD EPYC, Intel Xeon).", "HSE06 single point, 4 runs (183 atoms): 611 to 882 s each on 16 vCPUs (AMD EPYC, Intel Xeon)."]}